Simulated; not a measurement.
{"formula": "Sr2AgCuS2F2", "space_group": "P-4m2", "property": "infrared spectrum", "method": {"name": "r²SCAN, from the harmonic vibrations at Γ and the Born charges", "program": "dft", "known_error": "In our tests of r²SCAN on 200 measured infrared and Raman lines of 41 crystals, half of the frequencies were within 1.6% and nine in ten within 7%, soft ones worst, but no intensity was compared with a measurement."}, "notes": ["By symmetry, the optical modes are 2A1, seen in Raman spectra alone; and 5B2 + 7E, seen in both Raman and infrared spectra.", "Only a few kinds of bond are examined in naming a mode's motion, so it may also stretch others.", "The lines are at their harmonic, transverse frequencies, and a negative one is imaginary. Stability away from Γ wasn't calculated. Intensities are areas, averaged over directions and for a mole of the formula as it's written. A relative one has the largest as 100, and is null where symmetry forbids the line. Brackets give the direction of the field that is absorbed. Only the main shares of the kinetic energy are given.", "The remaining notes are on the crystal's structure and ground state.", "r²SCAN puts Cu's and Ag's filled d levels too high, so such a compound's gap is typically 0.6 to 1.1 eV too narrow, and can close."], "caution": "Some of these results are doubtful; see the notes after them.", "structure": {"cell": {"a": 4.007, "c": 8.908}, "sites": [["Ag", "1a", 0, 0, 0], ["Sr", "2g", 0, 0.5, 0.3386], ["Cu", "1b", 0.5, 0.5, 0], ["S", "2g", 0, 0.5, 0.8206], ["F", "1c", 0.5, 0.5, 0.5], ["F", "1d", 0, 0, 0.5]], "relaxed_in": "r²SCAN", "starting_structure": "a calculated one from the Open Quantum Materials Database"}, "values": {"infrared_active_lines": 12, "strongest_line_cm-1": null, "as_calculated_for_the_unstable_structure": {"strongest_line_cm-1": 237, "its_intensity_km_per_mol": 468, "total_intensity_km_per_mol": 2247, "highest_polar_longitudinal_frequency_cm-1": 389, "lines": [{"frequency_cm-1": -66, "symmetry": "E (⊥ c)", "relative_intensity": 52, "raman_active": true, "kinetic_energy": "S 37%, Cu 28%, Ag 20%"}, {"frequency_cm-1": 28, "symmetry": "B2 (∥ c)", "relative_intensity": 5, "raman_active": true, "kinetic_energy": "Cu 76%, Ag 20%"}, {"frequency_cm-1": 86, "symmetry": "E (⊥ c)", "relative_intensity": 1, "raman_active": true, "kinetic_energy": "Cu 55%, Ag 33%"}, {"frequency_cm-1": 100, "symmetry": "E (⊥ c)", "relative_intensity": 53, "raman_active": true, "kinetic_energy": "Sr 51%, S 30%"}, {"frequency_cm-1": 103, "symmetry": "B2 (∥ c)", "relative_intensity": 6, "raman_active": true, "kinetic_energy": "Sr 45%, Ag 37%"}, {"frequency_cm-1": 119, "symmetry": "E (⊥ c)", "relative_intensity": 39, "raman_active": true, "kinetic_energy": "Sr 73%, S 22%"}, {"frequency_cm-1": 175, "symmetry": "A1", "relative_intensity": null, "raman_active": true, "kinetic_energy": "Sr 92%"}, {"frequency_cm-1": 178, "symmetry": "B2 (∥ c)", "relative_intensity": 91, "raman_active": true, "kinetic_energy": "S 65%, Ag 18%", "motion": "stretches Ag–S"}, {"frequency_cm-1": 227, "symmetry": "E (⊥ c)", "relative_intensity": 56, "raman_active": true, "kinetic_energy": "S 87%", "motion": "stretches Ag–S"}, {"frequency_cm-1": 237, "symmetry": "E (⊥ c)", "relative_intensity": 100, "raman_active": true, "kinetic_energy": "F 82%, Sr 16%", "motion": "stretches Sr–F"}, {"frequency_cm-1": 238, "symmetry": "B2 (∥ c)", "relative_intensity": 0, "raman_active": true, "kinetic_energy": "F 100%", "motion": "stretches Sr–F"}, {"frequency_cm-1": 265, "symmetry": "A1", "relative_intensity": null, "raman_active": true, "kinetic_energy": "S 92%", "motion": "stretches Ag–S"}, {"frequency_cm-1": 314, "symmetry": "E (⊥ c)", "relative_intensity": 0, "raman_active": true, "kinetic_energy": "F 97%", "motion": "stretches Sr–F"}, {"frequency_cm-1": 320, "symmetry": "B2 (∥ c)", "relative_intensity": 76, "raman_active": true, "kinetic_energy": "F 76%", "motion": "stretches Sr–F"}]}}, "ground_state": {"method": "r²SCAN", "program": "dft", "energy_above_hull_meV_per_atom": 34, "magnetic_order": "none"}, "notes_on_the_results": {"notes": ["The second strongest line, at 178 cm⁻¹, is 91% as strong as the strongest, so a small error could make them change places. No line or strength counts as a value, since the structure is unstable.", "The Born charges, as means over directions and each element's atoms, are 0.82 for Ag, 2.79 for Sr, 0.95 for Cu, −2.07 for S and −1.60 for F. A line's dipole needn't follow from the mean Born charges, since their principal values run from 0.43 to 1.01 for Ag, from 0.51 to 1.17 for Cu, from −2.44 to −1.45 for S and from −2.18 to −1.32 for F.", "An imaginary frequency means that in r²SCAN the crystal would distort along that vibration. Moving the atoms along the vibration at 66i cm⁻¹ would lower the space group to Pm or C2, or further, depending on how its components are combined."]}, "run_times": {"this_property": ["r²SCAN DFPT Γ-point phonons, permittivity and Born charges with their ground state (8 atoms, 100 k-points, further k-points of its own for the field's response): 17 s on 16 vCPUs (AMD EPYC)."]}}